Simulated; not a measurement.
{"formula": "SrBiO3", "space_group": "C2/m", "property": "point defect", "of": {"defect": "O vacancy", "site": ["O", "4i", 0.264, 0, 0.1539]}, "method": {"name": "r²SCAN supercell at one k-point, searched from several starting structures in PBEsol, corrected for its size, and set against HSE06's band edges", "program": "VASP 6.6.1, with our DFT code for the band edges and the permittivity, and pydefect 0.10.1 for the correction", "known_error": "Seven anion vacancies' levels were 0.6 eV from measured ones on average; formation energies were 0.5 eV off for Schottky and Frenkel pairs, nearly all in halides, and a like calculation of neutral oxygen vacancies was 0.8 eV off."}, "notes": ["Charges from +2 to −2 were calculated, in a supercell of 60 atoms whose images lie 10.4 Å apart. There, at one mean-value k-point, away from Γ, VASP relaxed twelve defect structures with PBEsol, and then, with r²SCAN, the best at each charge that the defect held. A relaxation stops, often at its first step in the second functional, once it is predicted to gain under 4 meV more in the first or 8 meV in the second, and that gain is counted. One that runs out of steps may have up to 50 meV left. The size correction (after Kumagai and Oba) uses a static permittivity of 22 to 128 by axis. Of two sites it is on the one that is lowest at a charge of 0, by 0.02 eV in PBEsol. Its other charges were started only there, and on another site its levels may differ.", "The band edges are HSE06's, by our DFT code, 1.1 eV apart. Aligned by the mean electrostatic potential, HSE06's valence-band top lies 0.36 eV below r²SCAN's, and its conduction-band bottom 0.11 eV above r²SCAN's, whose gap is 0.59 eV with the supercell's settings. These values leave out spin–orbit coupling, which narrows the ground state's gap by 0.06 eV. Unless it is said below, a deep level stays put while those edges move, so its depth changes by that edge's shift."], "caution": "Some of these results are doubtful; see the notes after them.", "values": {"stable_charges": null, "transition_levels": null, "formation_energy_with_fermi_level_at_valence_band_top_eV": null, "formation_energy_with_fermi_level_in_mid_gap_eV": null}, "structure": {"cell": {"a": 10.366, "b": 6.044, "c": 6.062, "beta": 124.71}, "sites": [["Sr", "4i", 0.2475, 0, 0.7265], ["Bi", "2a", 0, 0, 0], ["Bi", "2d", 0, 0.5, 0.5], ["O", "4i", 0.264, 0, 0.1539], ["O", "8j", 0.0637, 0.2569, 0.3272]], "relaxed_in": "r²SCAN", "starting_structure": "a calculated one from the Alexandria database"}, "ground_state": {"method": "r²SCAN", "program": "our DFT code", "energy_above_hull_meV_per_atom": 19, "magnetic_order": "none"}, "notes_on_the_results": {"notes": ["The defect's levels aren't settled, since at a charge of −2 the whole cell rearranged. Started from the same rearrangement, the perfect supercell gains nothing that matters in PBEsol, so the rearrangement is the defect's own, and reaches too far for this cell.", "The study goes on without counting those runs of the defect, so none of the numbers below is settled. That leaves no calculated state at a charge of −2, though one there may be stable. It may lie far lower, so any formation energy below may be far too high, and any charge beyond those that were calculated is a guess. The states that are counted give no level in the gap.", "At a charge of 0, its 2 nearest Bi (at first 2.13 to 2.33 Å away) move about 0.1 Å inwards, and its nearest Sr (at first 2.50 Å away) moves about 0.2 Å outwards.", "Formation energy, not settled: 0.78 eV with the Fermi level in mid-gap (0.78 eV at the valence-band top and 0.78 eV at the conduction-band bottom), with a chemical potential, counted from the element at 0 K, of −0.70 eV for O, in equilibrium with solid Sr₄Bi₂O₉ (structure by analogy), solid SrBi₂O₄ from the Materials Project and solid Sr₂Bi₂O₇ (structure by analogy). By these energies the crystal can't form from O₂ at 1000 K and 1 bar (−1.10 eV for O), so, of the growths that its competing phases allow, the one that needs the least of that gas is taken, whether or not it is the best. These energies put the crystal 16 meV per atom above its competing phases of other formulas, which is within the functional's error, so it is taken as level with them, which narrows the chemical potentials' range or fixes them.", "At a charge of −2 at least one starting structure didn't settle, or rearranged the whole cell, and is left out.", "These further numbers aren't settled. A state at a charge of +2 isn't counted, since a carrier is too loosely held for this method to be trusted on its energy. A state at a charge of −2 isn't counted, since the whole cell rearranged. If they are counted, then by r²SCAN's own states, at +2, 0, −1 and −2, (+2/0) lies 0.15 eV above the valence-band top, and (0/−2) lies 0.25 eV below the conduction-band bottom. A carrier in a wide orbital is counted from its band edge there, and moves with it from r²SCAN to HSE06. The energy of so spread a hole depends on the cell. At its one k-point, the perfect crystal's highest filled level lies 0.00 eV below the valence-band top.", "The remaining notes are on the crystal's structure and ground state.", "The crystal lies 19 meV per atom above another structure of this formula, a measured one (COD 1008815) in space group P2_1/c.", "At its size, the gap in r²SCAN is typically 20 to 40% too narrow, by our tests, and can be under half the real one."]}, "run_times": {"this_property": ["Our DFT code, r²SCAN single point, 2 runs (10 atoms): 8 s (4×4×4 k-mesh) and 13 s (252 k-points) on 4 vCPUs (AMD EPYC).", "Our DFT code, HSE06 single point with band energies (10 atoms, 105 k-points, bands at 6 k-points): 1.8 min on 16 vCPUs (AMD EPYC).", "Our DFT code, r²SCAN single point with band energies (10 atoms, 5×5×5 k-mesh, bands at 4 k-points): 10 s on 4 vCPUs (AMD EPYC).", "Our DFT code, r²SCAN DFPT Γ-point phonons, permittivity and Born charges with their ground state (10 atoms, 144 k-points, 8×8×8 k-mesh for the density and further k-points of its own for the field's response): 91 s on 16 vCPUs (AMD EPYC).", "Our DFT code, r²SCAN DFPT Γ-point phonons with their ground state (10 atoms, 576 k-points): 73 s on 16 vCPUs (AMD EPYC).", "pydefect, finite-size charge corrections, 12 runs: 2 to 3 s each on 4 vCPUs, summing to 31 s.", "Its runs, timed or not, include those on the perfect crystal, and any on an element, but not those behind its hull of competing phases."]}}